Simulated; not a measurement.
{"formula": "Mg2Ru3Ga5", "space_group": "C2/c", "property": "electric field gradients and quadrupole couplings", "method": {"name": "r²SCAN", "program": "dft", "known_error": "In our tests on 74 crystals, 83 quadrupole couplings of various elements lay typically 10% from the measured ones, and within 25% four times in five, though small ones can be far off."}, "notes": ["The gradients are for atoms at rest. Vzz is the tensor's principal value of largest size. A coupling is the size of eQVzz/h, for the isotope's tabulated quadrupole moment Q (Stone, IAEA, INDC(NDS)-0833, 2021). A site's number counts its element's sites in the structure's order."], "caution": "Some of these results are doubtful; see the notes after them.", "structure": {"cell": {"a": 9.257, "b": 12.126, "c": 5.58, "beta": 99.69}, "sites": [["Mg", "8f", 0.1212, 0.2294, 0.1093], ["Ru", "4e", 0, 0.4754, 0.25], ["Ru", "8f", 0.1525, 0.1455, 0.6128], ["Ga", "4e", 0, 0.0163, 0.25], ["Ga", "8f", 0.1154, 0.3472, 0.6], ["Ga", "8f", 0.2269, 0.4637, 0.0353]], "relaxed_in": "r²SCAN", "starting_structure": "a calculated one from the Alexandria database"}, "values": {"sites": {"Mg": {"Vzz_1e21_V_per_m2": -1.88, "asymmetry": 0.77, "isotope": "25Mg", "quadrupole_coupling_size_MHz": 9.07, "highest_NQR_line_MHz": 2.49}, "Ru1": {"Vzz_1e21_V_per_m2": -11.0, "asymmetry": 0.33, "isotope": "101Ru", "quadrupole_coupling_size_MHz": 122, "highest_NQR_line_MHz": 35.8}, "Ru2": {"Vzz_1e21_V_per_m2": 5.68, "asymmetry": 0.92, "isotope": "101Ru", "quadrupole_coupling_size_MHz": 63.2, "highest_NQR_line_MHz": 16.9}, "Ga1": {"Vzz_1e21_V_per_m2": -6.94, "asymmetry": 0.44, "Vzz_axis": "along b", "isotope": "69Ga", "quadrupole_coupling_size_MHz": 28.7, "highest_NQR_line_MHz": 14.8}, "Ga2": {"Vzz_1e21_V_per_m2": -9.82, "asymmetry": 0.35, "Vzz_axis": "at 13° to its shortest bond (to Ru)", "isotope": "69Ga", "quadrupole_coupling_size_MHz": 40.6, "highest_NQR_line_MHz": 20.7}, "Ga3": {"Vzz_1e21_V_per_m2": 10.5, "asymmetry": 0.89, "Vzz_axis": "at 82° to its shortest bond (to Ru)", "isotope": "69Ga", "quadrupole_coupling_size_MHz": 43.4, "highest_NQR_line_MHz": 24.4}}}, "ground_state": {"method": "r²SCAN", "program": "dft", "energy_above_hull_meV_per_atom": 79, "magnetic_order": "none"}, "notes_on_the_results": {"notes": ["By Löwdin's projections, Ga1's p orbital along the axis of Vzz holds 0.96 electrons, and the two across it 0.67 each on average; Ga2's p orbital along the axis of Vzz holds 0.89 electrons, and the two across it 0.78 each on average; Ga3's p orbital along the axis of Vzz holds 0.64 electrons, and the two across it 0.80 each on average. These counts move charge from anions to cations, so they compare only between sites with like neighbours, and to about 0.03 electron. In our tests such counts followed large changes of a gradient, but not always those of about 10%.", "At Mg, Ru1 and Ru2, a coarser mesh of k-points may change the gradient by up to a quarter, or by 0.04 × 10²¹ V/m² where it is small.", "Where the asymmetry is near 1, Vzz's sign and axis say little."]}, "run_times": {"this_property": ["r²SCAN single point with electric field gradients, 2 runs (20 atoms): 43 s (324 k-points) and 1.9 min (648 k-points) on 16 vCPUs (Intel Xeon).", "r²SCAN single point (20 atoms, 324 k-points): 62 s on 16 vCPUs (Intel Xeon).", "Together these used 59 vCPU-minutes."]}}